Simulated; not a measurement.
{"formula": "CsAuCl3", "space_group": "I4/mmm", "property": "the band gap in LAK, TASK, mTASK or HLE17, semilocal stand-ins for a hybrid", "method": {"name": "a meta-GGA made for gaps, starting from the crystal as relaxed in r²SCAN+rVV10", "program": "VASP 6.6.1", "settings": {"functional": "mTASK"}, "run_in": "mTASK", "in_general": "Each meta-GGA is self-consistent on the ground state's structure and magnetic order, without spin–orbit coupling. In our tests against measured gaps, mean errors for s–p semiconductors and wide-gap insulators were: TASK +0.1 and −0.5 eV, mTASK +0.4 and +0.5, LAK −0.2 and −2.4, HLE17 −0.3 and −1.7, and r²SCAN −0.6 and −2.5. All were low for oxides with empty d shells, and TASK averaged −0.7 in oxides and fluorides. VASP gives the levels, and our own scripts find the band edges. Any check in GPAW calls Libxc through a wrapper of our own for LAK and HLE17, and makes some of its PAW files afresh."}, "values": {"band_gap_in_mTASK_in_eV": 0.7, "excess_of_the_least_direct_gap_over_the_band_gap_in_mTASK_in_eV": 0.03}, "structure": {"cell": {"a": 7.342, "c": 10.799}, "sites": [["Cs", "4d", 0, 0.5, 0.25], ["Au", "2a", 0, 0, 0], ["Au", "2b", 0, 0, 0.5], ["Cl", "4e", 0, 0, 0.2143], ["Cl", "8h", 0.2744, 0.2744, 0]], "relaxed_in": "r²SCAN+rVV10", "starting_structure": "a measured one from the Crystallography Open Database"}, "notes_on_the_results": {"notes": ["Band gap in mTASK, by VASP, on the structure that r²SCAN+rVV10 gave: 0.70 eV, indirect, from a point near k = (0.4, 0, 0) to the zone-boundary point k = (0.5, 0, 0.5). The least direct gap is 0.73 eV, at a point near k = (0.47, 0, 0). Here k is in the reciprocal axes of the conventional cell.", "Band gap in r²SCAN+rVV10 itself, by our DFT code in the ground state: 0.55 eV, indirect, from a point near k = (0.4, 0, 0) to a point near k = (0.5, 0, 0)."]}, "run_times": {"this_calculation": ["VASP, mTASK ground state and band-edge search (10 atoms, 75 k-points): 5.5 min on 16 vCPUs (AMD EPYC)."]}}